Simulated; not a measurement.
{"series": "The residual resistivity of WC (WC type) with S on sites of C", "what_changes": "their number", "about": "These values are gathered from the members' own records, and the series may have further members that aren't given here. A pair of members is compared in the methods that have both. The methods disagree on it if two put it in opposite orders, each by more than any stated margin, and it's otherwise too close to tell if one is within that margin. Signs are counted likewise. A percentage is null where the mean size is within the margin. Agreement between methods doesn't show that they're right.", "quantities": [{"quantity": "the residual resistivity, in µΩ·cm", "methods_and_checks": ["The Kubo–Greenwood formula on plane-wave DFT in VASP, with our own extrapolation from an added scattering rate η to none, in three random supercells of about 200 sites, with their atoms at rest after relaxations by a learned potential and then PBEsol. The cells' scatter leaves a value unsure by several per cent or more, in all the methods alike, so close members' order is unsure. We didn't calculate whether a crystal would hold so much disorder. We compared about 680 of our results with about 3 defects for each 100 sites, in PBEsol, with the dilute limit by another method and program, which they needn't match exactly. In hosts with ample carriers, about 530 defects with no spin gave a median of 0.99 times that limit, with four fifths between 0.78 and 1.22 times, and all between 0.3 and 2.5. Another 70 weak scatterers, whose limit is under 5 µΩ·cm, gave 0.8 to 2.3 times, and 34 that were run with spin 0.2 to 1.9. In semimetals and other hosts with few carriers, 46 gave 0.1 to 3.3 times. That leaves out the cases that we call unresolved and ten whose guests lay in another place, and no larger amount was compared. The functionals share these errors, so their spread is no bound on them. This method narrowly passed its lab check on crystals. r²SCAN (or PBEsol, for three with moments) was off by a factor of 1.32 on average, where our limit for passing is 1.35, against the measured residual resistivities of 21 crystals with 2 to 26% of vacancies or solutes. It gave 0.6 to 1.3 times the measured value, but 3.5 times for one nitride whose perfect crystal is unstable. It put in the right order all ten pairs that differ only in amount, and whose measured values differ by over 20%. None had interstitials or exchanged atoms, and none was of NiAl, TiN, Ru, Mo, Rh or Ir."], "members": [{"member": "2.9 for each 100 of all its sites, which is 6% of its C sites", "note": "In r²SCAN, PBEsol and LDA the cells differ so much that the value is over 15% unsure. In r²SCAN, PBEsol and LDA a higher range of η moves the value by over 20%. In r²SCAN, PBEsol and LDA the cells have so few levels near the Fermi level that the extrapolation is doubtful.", "r²SCAN": 32.1, "PBEsol": 33.9, "LDA": 33.9}, {"member": "11.8 for each 100 of all its sites, which is 24% of its C sites", "r²SCAN": 82.2, "PBEsol": 77.2, "LDA": 77.0}], "agreement": {"margin": 2.0, "all methods": {"on_each_member's_sign": {"agree": 2, "disagree": 0}, "on_each_pair's_order": {"agree": 1, "disagree": 0}}, "PBEsol against r²SCAN": {"on_each_member's_sign": {"agree": 2, "disagree": 0}, "on_each_pair's_order": {"agree": 1, "disagree": 0}, "mean_difference": -1.6, "mean_absolute_difference_as_percent_of_the_mean_size": 5.9, "mean_absolute_difference_in_changes_between_members_as_percent_of_their_mean_size": 13.6}, "LDA against r²SCAN": {"on_each_member's_sign": {"agree": 2, "disagree": 0}, "on_each_pair's_order": {"agree": 1, "disagree": 0}, "mean_difference": -1.7, "mean_absolute_difference_as_percent_of_the_mean_size": 6.1, "mean_absolute_difference_in_changes_between_members_as_percent_of_their_mean_size": 14.0}}}]}